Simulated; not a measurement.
{"formula": "CsPbAcSe3", "space_group": "P2_1/m", "property": "Bader charges", "method": {"name": "r²SCAN+rVV10, with Bader's analysis of the density", "program": "our DFT code", "known_error": "In our tests on over 100 crystals, our DFT code's and VASP's mean charges of an element differed by 0.01 e in the median, and by about 0.3 e at most, in perchlorates, where our DFT code's match a calculation with all the electrons."}, "notes": ["Sites are numbered by element in the order of the structure's list, and are given only where an element's atoms differ by 0.05 e or more.", "A Bader charge is not an oxidation state: in a salt it's usually smaller, and in an alloy it also counts how the atoms share the space.", "Our own script averages the atoms' charges, and gives any maximum of the density on a bond between two like atoms of a non-metal or metalloid to those atoms.", "The values leave out spin–orbit coupling.", "The remaining notes are on the crystal's structure and ground state.", "Without spin–orbit coupling, the gap in r²SCAN+rVV10 of a compound of Pb, Bi or Po can be far wider than the real one, as it is in PbTe and Bi₂Te₃.", "With spin–orbit coupling a gap in r²SCAN+rVV10 is usually too narrow, so it needn't be nearer the real one than the gap without."], "values": {"mean_charges_e": {"Cs": 0.81, "Pb": 0.68, "Ac": 1.99, "Se": -1.16}, "charges_of_unlike_sites_e": {"Se1": -1.14, "Se2": -1.36, "Se3": -0.97}, "mean_basin_volumes_Å3": {"Cs": 40.3, "Pb": 29.3, "Ac": 26.2, "Se": 42.9}}, "structure": {"cell": {"a": 9.271, "b": 4.459, "c": 11.99, "beta": 106.73}, "sites": [["Cs", "2e", 0.2451, 0.25, 0.2757], ["Pb", "2e", 0.1415, 0.25, 0.56], ["Ac", "2e", 0.6558, 0.25, 0.1511], ["Se", "2e", 0.0961, 0.25, 0.7763], ["Se", "2e", 0.583, 0.25, 0.8855], ["Se", "2e", 0.6599, 0.25, 0.4159]], "relaxed_in": "r²SCAN+rVV10", "starting_structure": "a calculated one from the Alexandria database"}, "ground_state": {"method": "r²SCAN+rVV10", "program": "our DFT code", "energy_above_hull_meV_per_atom": 95, "magnetic_order": "none"}, "notes_on_the_results": {"notes": ["The basins leave out 5% of the cell, where the density is under 0.001 electrons per bohr³."]}, "run_times": {"this_property": ["Our DFT code, r²SCAN+rVV10 single point with Bader charges (12 atoms, 84 k-points): 25 s on 16 vCPUs (Intel Xeon)."]}}